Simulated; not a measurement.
{"formula": "Ca3N", "space_group": "P6_3/mcm", "property": "plasma frequency and Fermi velocity", "method": {"name": "r²SCAN+rVV10", "program": "The DFT code and BoltzTraP2 26.3.1", "known_error": "In our tests on 28 metals, its plasma frequencies missed the measured ones by 13% in the median and were mostly too high, most of all in the magnets Fe and FeSn, at 1.7 and 2.6 times the measured."}, "notes": ["BoltzTraP2 interpolated the bands from 192 irreducible k-points. The sums over the Fermi surface are at 300 K, without spin–orbit coupling. The plasma frequency is Drude's, unscreened. All electrons are taken to have one mean free path λ, which isn't calculated. Correlations that make electrons heavier are left out."], "structure": {"cell": {"a": 6.559, "c": 6.254}, "sites": [["Ca", "6g", 0.2772, 0, 0.25], ["N", "2b", 0, 0, 0]], "relaxed_in": "r²SCAN+rVV10", "starting_structure": "a calculated one, made by putting other elements into a structure from the Materials Project or the Crystallography Open Database and relaxing it with the learned potential PET-OMat"}, "values": {"plasma_frequency_eV": 3.25, "rms_fermi_velocity_1e5_m_per_s": 5.09, "resistivity_times_mean_free_path_1e-16_ohm_m2": 24.1, "lowest_plasma_frequency_eV": 2.74, "highest_plasma_frequency_eV": 4.08, "resistivity_times_mean_free_path_along_best_axis_1e-16_ohm_m2": 16.0, "resistivity_times_mean_free_path_along_worst_axis_1e-16_ohm_m2": 32.3}, "ground_state": {"method": "r²SCAN+rVV10", "program": "dft", "energy_above_hull_meV_per_atom": 28, "magnetic_order": "none"}, "notes_on_the_results": {"notes": ["The plasma frequency is 2.74 eV in the ab plane and 4.08 along c, with a root mean square of 3.25. On their own k-mesh, these sums have 0.45 states per eV and atom at the Fermi level.", "The resistivity times λ is 32.3 × 10⁻¹⁶ Ω m² in the ab plane and 16.0 along c, with a harmonic mean of 24.1."]}, "run_times": {"this_property": ["r²SCAN+rVV10 single point with band energies (8 atoms, 252 k-points, bands at 40 k-points): 16 s on 4 vCPUs (AMD EPYC).", "r²SCAN+rVV10 single point with band energies, 4 runs (8 atoms, 252 k-points): from 6 s (bands at 192 k-points) to 11 s (bands at 320 k-points) on 16 vCPUs (AMD EPYC), summing to 36 s.", "BoltzTraP2, band interpolation and Boltzmann transport, 3 runs (8 atoms, 5 bands): from 3 s (84 irreducible k-points) to 4 s (192 irreducible k-points) on 4 vCPUs (AMD EPYC), summing to 11 s.", "Together these used 11 vCPU-minutes."]}}